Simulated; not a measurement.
{"formula": "Y2Co2In", "space_group": "Cmmm", "property": "surface energy and work function", "of": {"face": "(0 0 1)", "terminations": ["2 Y, with Co2In at 1.98 Å beneath it as cut", "Co2In, with 2 Y at 1.98 Å beneath it as cut"]}, "method": {"name": "r²SCAN on a slab", "program": "dft", "known_error": "In our r²SCAN tests on four faces of Fe and Ni, work functions were 0.25 to 1.0 eV too low, and Fe's mean surface energy matched measurement; other magnets' are untested."}, "notes": ["The slab was started in the crystal's magnetic order, and no other was tried at the face.", "The surface stress is rough: in our test on one face of a metal, it went from 0.8 to 1.9 N/m with the mesh and the thickness.", "The moments are sizes, for each element's outermost atoms, however deep those lie. Each is within a sphere whose radius is about 0.4 of its atom's shortest bond, so a change in that bond at the face changes the value by that alone.", "The cut breaks 22.6 Y–Co (2.93 Å) and 15.1 Y–In (3.34 Å) bonds per nm², for the two new faces together.", "The slab's two sides differ, so its energy and stress are their means, and any pair of numbers is in the order of the terminations.", "The slab is bare and stoichiometric. A learned potential (PET-OMat) chose its cut and starting positions, from which r²SCAN relaxed it, with its middle held. A reconstruction may have been missed, and no other thickness was tried.", "The remaining notes are on the crystal's structure and ground state.", "r²SCAN puts the magnetic metals Cr, Fe and Co too low in energy beside many of their compounds, so one that has been made can seem unstable, most of all where that element is among its competing phases.", "r²SCAN can give a metal moments that are too large, or that the real one lacks, and can choose the wrong order."], "structure": {"cell": {"a": 3.805, "b": 13.941, "c": 3.968}, "sites": [["Y", "4i", 0, 0.1363, 0], ["Co", "4j", 0, 0.2909, 0.5], ["In", "2c", 0.5, 0, 0.5]], "relaxed_in": "r²SCAN", "starting_structure": "a calculated one, made by putting other elements into a structure from the Materials Project or the Crystallography Open Database and relaxing it with the learned potential PET-OMat", "slab": {"atoms": 20, "thickness_A": 15.9, "surface_cell": {"a": 3.8, "b": 7.23, "gamma": 74.7}}}, "values": {"mean_surface_energy_J_per_m2": 1.48, "work_function_eV": [3.23, 4.14], "mean_tensile_surface_stress_averaged_over_directions_N_per_m": 0.4, "outer_atoms_move_out_from_slab_middle_A": [{"Y": -0.18}, {"Co": 0.0, "In": -0.14}], "moment_within_spheres_of_topmost_atoms_μB": [{"Co": 1.5}, {"Co": 1.89}], "their_moment_within_spheres_in_the_crystal_μB": [{"Co": 1.55}, {"Co": 1.55}]}, "ground_state": {"method": "r²SCAN", "program": "dft", "energy_above_hull_meV_per_atom": 13, "magnetic_order": "antiferromagnetic"}, "notes_on_the_results": {"notes": ["Another cut of this face gives 1.55 J/m²."]}, "run_times": {"this_property": ["The learned potential PET-OMat, first guess at the structure, which DFT may not use (10 atoms): 9 s on 4 vCPUs (Intel Xeon).", "The learned potential PET-OMat, screening and relaxations of candidate slabs, 3 runs (at most 96 atoms): from 37 s (1 face) to 3.5 min (13 faces) on 16 vCPUs, summing to 5.0 min.", "r²SCAN relaxation in a fixed cell, 5 runs (spin-polarised, cell with vacuum): from 58 s (20 atoms, 50 k-points, 5 steps) to 7.9 min (40 atoms, 30 k-points, 6 steps) on 16 vCPUs, summing to 16 min.", "r²SCAN single point, 10 runs (spin-polarised): from 39 s (20 atoms, 105 k-points, cell with vacuum) to 5.2 min (40 atoms, 60 k-points, cell with vacuum) on 16 vCPUs, summing to 24 min.", "Together these used 12 vCPU-hours.", "These runs were for 5 cuts of its faces together."]}}